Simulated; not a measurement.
{"property": "core-level binding energies and their shifts (XPS)", "surface": "bare C54-TiSi₂(001)", "species": "NH2 (amino radical), adsorbed whole. Its N is bonded to 1 Si and 1 Ti of the surface.", "structure_from": "r²SCAN+rVV10 in our DFT code relaxed it, after a search with a learned potential. It's the lowest structure found in which the adsorbate stays whole, and its reactions, which may lead lower, weren't searched for. In that functional it lies at -3.66 eV from the clean slab and the free adsorbate.", "series": ["Core levels after adsorption of NHx on bare C54-TiSi₂(001), changing the number of H", "Core levels after adsorption of the radicals CH3, NH2, OH and F on bare C54-TiSi₂(001), changing the element", "Core levels after adsorption of NH2 on bare silicides and aluminides, changing the compound"], "slab": "The slab was cut from the bulk crystal, with 4 atomic layers. The lowest 2 are held at the bulk's places. Here its cell has 32 Ti, 64 Si, N and 2 H in all, on 1.57 nm², which makes 0.64 of the added species per nm². This four-layer slab takes a slight (2×1) distortion, which is calculated and not a measured one. The clean face is metastable, as a rearranged form of a slab of 96 atoms lies about 1.1 eV lower in r²SCAN+rVV10.", "definition": "A binding energy is the energy that takes one electron out of that atom's core shell, with the other electrons relaxed and the nuclei held, as in the main line of an X-ray photoelectron spectrum (XPS). It counts from the Fermi level. For a shift from a gas, the clean face's work function is added. A shift is this line less the other, so that a positive one is a higher binding energy. Its initial-state part is the change in the depth of the shell's Kohn–Sham level without a hole, and its final-state part is the rest, which is negative where the hole is better screened. Satellites, multiplets and vibrations are left out.", "method": "Plane-wave PAW DFT in VASP 6.6.1, in r²SCAN, RPBE and PBEsol, all on that one structure, with a cutoff of 450 eV, real-space projectors, Gaussian smearing of 0.15 eV, a Γ-centred 3×3 mesh, and the Coulomb kernel cut off across the vacuum. The PAW files are Ti_sv, Si_GW, N_GW and H. Each energy is the difference of two self-consistent total energies, with and without the hole (ΔSCF). The hole is spherical and has no spin, and the rest of the core is frozen. The runs have no spin. The electron goes to the Fermi level. Our own classical correction, for a charge and its mirror image with the calculated dipole, takes out the repulsion of the hole's periodic images. Charges are Bader's, from critic2, and count the hole's own. They're only a rough guide to a shift, since a hole makes its atom's basin swell, and the border between two atoms of one element moves easily. So a species' gain of Bader electrons overstates what the hole draws from the slab, most of all where its atom is bonded to the surface. A bond here is a distance within about 0.4 Å of the sum of two covalent radii.", "scale": "The calculation gives only differences, so each functional is made to match one measured line of each element, which no shift depends on: N 1s at 405.52 eV in NH3 gas (as given by Jana and Herbert, 2023); Ti 2p3/2 at 453.8 eV from the Fermi level in titanium (as given by the X-Ray Data Booklet); Si 2p3/2 at 107.1 eV in SiH4 gas (our estimate from the 107.3 eV that Ozaki et al., 2016 give for Si 2p, which we take for the doublet's centre).", "known_errors": "Our lab check was on faces of metals, clean and with atoms or small molecules. r²SCAN missed 19 measured shifts of the substrate's own top atoms by 0.07 eV on average, or 20% of their mean size (RPBE by 0.06 eV and PBEsol by 0.06 eV), and by 0.1 at most, and had the right sign in 15 of the 15 of 0.2 eV or more. It missed 34 binding energies by 0.20 eV on average, or 0.05% (RPBE by 0.26 eV and PBEsol by 0.27 eV), and by 0.7 at most. In a change of those from one species or surface to another it missed by 0.29 eV, or 23% of the changes' mean size. That met our own marks. It had no case like this one, with such a species on this sort of substrate, so these values' errors may be larger. The scale of Ti is set in a metallic crystal, and carries over to other materials less well. On such scales r²SCAN's binding energies of gases were off from measurements by -0.1 to +0.1 eV for Sn, -1.2 to -0.3 eV for Ti, -1.1 to -0.3 eV for Cr, +0.3 to +0.4 eV for Fe and +0.2 to +0.9 eV for Co (at most 0.3%), and no other element was tested. A distance between such a line and another element's has that error too, and shifts between like compounds should be surer. On the molecules by which we chose the PAW files, r²SCAN's shifts differed on average from those of all-electron PySCF, whose whole core relaxes, by 0.04 eV for N (1%; 8 molecules; 0.02 eV in the final-state part alone), 0.09 eV for Ti (3%; 3 molecules; 0.10 eV in the final-state part alone) and 0.18 eV for Si (7%; 6 molecules; 0.11 eV in the final-state part alone). In tests on Al, Cu or Ru, a line moved by 0.02 eV on average and 0.07 at most with the holes twice as far apart, at the same coverage (6 holes, in PBEsol); by 0.01 eV on average and 0.02 at most with a finer k-mesh (6 holes, in PBEsol); by 0.04 eV on average and 0.14 at most with a cutoff of 600 eV and exact projectors (6 holes, in r²SCAN). At the top of a tall species the holes' distance moved one by 0.11 eV. No thicker slab of a metal was tested. No shift of a surface species from a free molecule was checked against measurements, and such a one also has the error of the face's vacuum level. The lines are for this coverage, and include the field of the species in the other cells. In three PBEsol tests outside metals, a quarter of the coverage moved a line by 0.14 to 0.37 eV, or 14 to 27% of the species' change to the vacuum level. A line also depends on its structure: bonds 0.02 Å shorter moved one molecule's Hf 4f by 0.22 eV.", "substrate": {"about": "Its own lines are of a hole in a supercell of 108 atoms of the bulk crystal, at the slab's calculated lattice. The scales' crystals have lattices of their own, so even a pure metal's line can differ a little from the one that sets its scale.", "binding_energy_eV": {"Ti 2p3/2": {"r²SCAN": 453.35, "RPBE": 453.39, "PBEsol": 453.36}, "Si 2p3/2": {"r²SCAN": 98.97, "RPBE": 99.08, "PBEsol": 99.16}}, "clean_face's_work_function_eV": {"r²SCAN": 3.76, "RPBE": 3.66, "PBEsol": 3.84}, "work_function_with_the_species_in_r²SCAN_eV": 3.53}, "lines": [{"line": "N 1s", "atom": "N1", "which_is": "N in NH2, bonded to 2 H, and to Si and Ti of the surface", "atoms_like_it_with_itself": 1, "bond_lengths_ang": {"H": [1.02, 1.02], "surface Si": [1.86], "surface Ti": [2.25]}, "height_over_the_clean_face's_outermost_heavy_atom_ang": 1.6, "binding_energy_eV": {"r²SCAN": 398.9, "RPBE": 398.84, "PBEsol": 398.91}, "shifts": [{"from": "free NH3's N bonded to 3 H", "eV": {"r²SCAN": -2.86, "RPBE": -3.02, "PBEsol": -2.77}, "initial-state_part_in_r²SCAN_eV": 1.26, "final-state_part_in_r²SCAN_eV": -4.12}], "in_r²SCAN": {"bader_charge_without_and_with_the_hole_e": [-1.61, -1.47], "species'_gain_of_bader_electrons_with_the_hole": 0.4, "correction_for_the_hole's_images_already_included_eV": 0.0}}, {"line": "Ti 2p3/2", "atom": "Ti2", "which_is": "surface Ti bonded to 7 Si, and to N of the species", "atoms_like_it_with_itself": 1, "bond_lengths_ang": {"Si": "2.57 to 2.91", "species N": [2.25]}, "height_over_the_clean_face's_outermost_heavy_atom_ang": 0.0, "binding_energy_eV": {"r²SCAN": 453.96, "RPBE": 453.95, "PBEsol": 453.91}, "shifts": [{"from": "the substrate's own line", "eV": {"r²SCAN": 0.61, "RPBE": 0.56, "PBEsol": 0.55}, "initial-state_part_in_r²SCAN_eV": 0.93, "final-state_part_in_r²SCAN_eV": -0.32}], "in_r²SCAN": {"bader_charge_without_and_with_the_hole_e": [1.3, 0.9], "correction_for_the_hole's_images_already_included_eV": 0.0}}, {"line": "Si 2p3/2", "atom": "Si3", "which_is": "surface Si bonded to 2 Si and 3 Ti, and to N of the species", "atoms_like_it_with_itself": 1, "bond_lengths_ang": {"Si": [2.51, 2.59], "Ti": [2.63, 2.66, 2.89], "species N": [1.86]}, "height_over_the_clean_face's_outermost_heavy_atom_ang": 0.1, "binding_energy_eV": {"r²SCAN": 99.75, "RPBE": 99.8, "PBEsol": 99.89}, "shifts": [{"from": "the substrate's own line", "eV": {"r²SCAN": 0.78, "RPBE": 0.73, "PBEsol": 0.73}, "initial-state_part_in_r²SCAN_eV": 0.75, "final-state_part_in_r²SCAN_eV": 0.03}], "in_r²SCAN": {"bader_charge_without_and_with_the_hole_e": [0.15, -0.37], "correction_for_the_hole's_images_already_included_eV": 0.0}}], "agreement_of_the_functionals": {"shifts_whose_sign_they_agree_on": 3, "shifts_whose_sign_they_disagree_on": 0, "their_mean_span": "0.12 eV, or 8% of the shifts' mean size"}, "clean_face's_top_atoms'_binding_energies_in_r²SCAN_eV": ["Si bonded to 2 Si and 4 Ti, 0.1 Å deep: 99.04", "Ti bonded to 8 Si, 0.1 Å deep: 453.74", "Ti bonded to 10 Si, 2.2 Å deep: 453.35", "Ti bonded to 10 Si, 2.1 Å deep: 453.68", "Si bonded to 2 Si and 5 Ti, 2.2 Å deep: 99.11"], "structure": {"about": "In Å, with z along the outward normal. The atoms with lines are numbered, and the rest of the species and the slab's nearest atoms follow.", "cell_ang": [[12.547, 0.0, 0.0], [-1.763, 12.492, 0.0], [0.0, 0.0, 19.0]], "atoms": ["N1 0.00 0.00 0.00", "Ti2 -1.62 0.21 -1.55", "Si3 1.06 -0.44 -1.47", "H -0.11 -0.77 0.65", "H 0.23 0.84 0.52", "Si 3.56 -0.57 -1.59", "Si -1.18 -1.11 -3.70", "Si 1.41 -1.58 -3.76", "Si -2.48 2.65 -1.65", "Si -2.13 1.51 -3.76", "Ti 1.96 -2.90 -1.65", "Ti 0.57 1.02 -3.64", "Si -3.50 -1.72 -1.56", "Si -0.71 -2.52 -1.59", "Si -4.35 0.66 -1.57", "Si 0.07 2.59 -1.70", "Ti 2.76 1.90 -1.66", "Ti -3.93 -0.54 -3.78", "Si 3.27 0.53 -3.76"]}, "run_times": ["the ground state of a slab in VASP, in PBEsol and then RPBE and then r²SCAN (99 atoms): 2,383 s on 16 vCPUs (AMD EPYC).", "a core hole of a slab in VASP, in PBEsol and then RPBE and then r²SCAN, 3 runs (99 atoms): 2,368 to 3,237 s each on 16 vCPUs (AMD EPYC)."]}